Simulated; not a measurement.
{"material": "amorphous Si₂Ta₂O₉ on Si₃Ge", "family": "amorphous insulators on silicon, germanium and other cubic channels", "design": {"channel": "Si3Ge", "host": "Ta", "guest": "Si", "share": 0.5, "nitrogen": 0}, "what": "one periodic stack of amorphous Si₂Ta₂O₉ and Si₃Ge(001), with two interfaces", "formula": "Ta18Ge24O97Si82", "method": "A stack is periodic, with two abrupt interfaces on Si₃Ge(001), and has no native oxide, interlayer, hydrogen or fixed charge. The insulator has just enough extra anions to take the electrons of the faces' cut bonds. The channel is an unstrained, ordered cell of eight atoms, and not a random alloy. The insulator was melted and quenched between the faces by the learned potential PET-MAD, with every mass set to 25 u, under restraints that keep the channel whole, its back bonds free of anions, the anions apart and the film unpolarised. Then r²SCAN relaxed it for up to about eight steps at one k-point, with the channel's inner planes held, and lined up the two sides by the potentials at their atoms. The insulator's edges are medians over 6 cells of the glass alone, which PET-MAD quenched and r²SCAN relaxed. They are from PBE0 with 1/ε∞ of exact exchange, in one snapshot of PET-MAD's zero-point and 300 K vibrations. The channel's edges are HSE06's at r²SCAN's lattice, with the valence edge raised as spin–orbit coupling raises r²SCAN's. The code is our DFT code, but for the channel's lattice and spin–orbit shift and the glass's ε∞, which are VASP's.", "check_against_measurements": {"summary": "This method failed its check, against internal photoemission from one group on 12 channels and photoemission from seven groups on silicon. Between channels, a change in the insulator's conduction edge over the channel's valence edge was 0.68 eV off (root mean square), where 0.5 was allowed and predicting no change gives 0.70. A change of insulator was 0.69 eV off for electrons, against 0.64, and 0.87 for holes, against 0.92. Without silica, both were about twice as far off as predicting no change. Against internal photoemission, the conduction edges of insulators other than silica lay 0.5 eV too low on silicon, on average, and 0.5 eV too high on germanium. Barriers for holes were 0.7 eV too high on average, and Al₂O₃'s and HfO₂'s on silicon 0.9 to 2.3 eV too high. Nine of the alloy channels weren't compared, SiGe among them. The channel's gap, which the barrier for electrons subtracts, is unchecked, as are the density, the permittivity and the bonds.", "properties": {}}, "caveats": ["The potential feels no long-range field, and it sets where the ions near the interface end up, and so the interface's dipole. Melting eight pairs again in r²SCAN moved their mean barriers by up to 0.7 eV, and the standard errors leave that out.", "A stack has a gap if r²SCAN gives it over 0.3 eV at its one k-point. The others are averaged in, and the mean is unsound if they are the majority.", "By our own rule, a cell is partly crystallised if its cations' strongest Bragg peak is over half a perfect crystal's. Glassy ones have 0.15 to 0.4 of it, and some lie between.", "The hybrid's gaps of these glasses can miss those of real films by about 2 eV either way. Silica's is 9.9 eV against a measured 8.9 (Afanas'ev and Stesmans, 2000)."], "against_photoemission": "This very pair wasn't compared. In the check's Si₀.₆Hf₀.₄O₂ on Si, the insulator's conduction edge over the channel's valence edge is 0.28 eV above one group's measured value, and the barrier for holes is 1.22 eV above one group's measured value. In the check's SiO₂ on Si, the insulator's conduction edge over the channel's valence edge is 0.11 eV below the median of 3 series of measurements (whose values span 0.2 eV), and the barrier for holes is 1.13 eV above the median of 5 series of measurements (whose values span 0.5 eV). In the check's Ta₂O₅ on Si, the barrier for holes is 0.53 eV above one group's measured value. This design may miss by another amount.", "this_stack": {"electron_barrier_ev": 0.54, "hole_barrier_ev": 5.302, "r2scan_gap_at_one_k_point_ev": 0.242}, "mean_of_all_stacks": {"electron_barrier_ev": 1.018, "hole_barrier_ev": 4.824, "percent_with_a_gap": 60.0}, "partly_crystallised": false, "strongest_bragg_peak_of_the_cations": 0.234, "mean_atom_of_the_channel_faces": {"bonds_to_insulator_anions": 2.062, "bonds_to_insulator_cations": 0.0, "bonds_along_the_face": 0.0, "share_with_under_four_bonds": 0.0}, "largest_force_left_ev_angstrom": 0.083, "quench_ps": 13.8, "structure_from_learned_potential": {"lattice_angstrom": [[10.99, 0.0, 0.0], [0.0, 10.99, 0.0], [0.0, 0.0, 32.141]], "sites_fractional": [["Si", 0.9835, 0.9542, 0.4346], ["Si", 0.2452, 0.2816, 0.424], ["Si", 0.9658, 0.4544, 0.4294], ["Si", 0.2734, 0.7753, 0.4209], ["Si", 0.4668, 0.9911, 0.4303], ["Si", 0.7523, 0.258, 0.427], ["Si", 0.4368, 0.493, 0.4396], ["Si", 0.7606, 0.7668, 0.4353], ["Ge", 0.1051, 0.3718, 0.3797], ["Si", 0.3661, 0.1329, 0.3872], ["Ge", 0.117, 0.8709, 0.3835], ["Si", 0.3799, 0.6264, 0.3828], ["Ge", 0.6072, 0.3772, 0.3877], ["Si", 0.8778, 0.1148, 0.3911], ["Ge", 0.6206, 0.8779, 0.3908], ["Si", 0.8706, 0.6219, 0.3923], ["Si", 0.9892, 0.236, 0.3413], ["Ge", 0.2467, 0.0038, 0.3423], ["Si", 0.993, 0.7399, 0.3434], ["Ge", 0.2469, 0.5015, 0.3414], ["Si", 0.4962, 0.2475, 0.3424], ["Ge", 0.7499, 0.999, 0.3446], ["Si", 0.5046, 0.7517, 0.3427], ["Ge", 0.746, 0.4987, 0.3447], ["Si", 0.1236, 0.1264, 0.2992], ["Si", 0.3764, 0.3736, 0.2992], ["Si", 0.1236, 0.6264, 0.2992], ["Si", 0.3764, 0.8736, 0.2992], ["Si", 0.6236, 0.1264, 0.2992], ["Si", 0.8764, 0.3736, 0.2992], ["Si", 0.6236, 0.6264, 0.2992], ["Si", 0.8764, 0.8736, 0.2992], ["Si", 0.9986, 0.0014, 0.2574], ["Si", 0.2514, 0.2486, 0.2574], ["Si", 0.9986, 0.5014, 0.2574], ["Si", 0.2514, 0.7486, 0.2574], ["Si", 0.4986, 0.0014, 0.2574], ["Si", 0.7514, 0.2486, 0.2574], ["Si", 0.4986, 0.5014, 0.2574], ["Si", 0.7514, 0.7486, 0.2574], ["Ge", 0.1236, 0.3736, 0.2147], ["Si", 0.3764, 0.1264, 0.2147], ["Ge", 0.1236, 0.8736, 0.2147], ["Si", 0.3764, 0.6264, 0.2147], ["Ge", 0.6236, 0.3736, 0.2147], ["Si", 0.8764, 0.1264, 0.2147], ["Ge", 0.6236, 0.8736, 0.2147], ["Si", 0.8764, 0.6264, 0.2147], ["Si", 0.9986, 0.2486, 0.171], ["Ge", 0.2514, 0.0014, 0.171], ["Si", 0.9986, 0.7486, 0.171], ["Ge", 0.2514, 0.5014, 0.171], ["Si", 0.4986, 0.2486, 0.171], ["Ge", 0.7514, 0.0014, 0.171], ["Si", 0.4986, 0.7486, 0.171], ["Ge", 0.7514, 0.5014, 0.171], ["Si", 0.1236, 0.1264, 0.1282], ["Si", 0.3764, 0.3736, 0.1282], ["Si", 0.1236, 0.6264, 0.1282], ["Si", 0.3764, 0.8736, 0.1282], ["Si", 0.6236, 0.1264, 0.1282], ["Si", 0.8764, 0.3736, 0.1282], ["Si", 0.6236, 0.6264, 0.1282], ["Si", 0.8764, 0.8736, 0.1282], ["Si", 0.997, 0.0052, 0.0868], ["Si", 0.2516, 0.2479, 0.0877], ["Si", 0.0034, 0.4999, 0.0879], ["Si", 0.253, 0.7462, 0.0858], ["Si", 0.5052, 0.9992, 0.0859], ["Si", 0.7504, 0.2473, 0.0849], ["Si", 0.5045, 0.5013, 0.086], ["Si", 0.7468, 0.751, 0.0857], ["Ge", 0.129, 0.3744, 0.0453], ["Si", 0.3889, 0.1367, 0.0472], ["Ge", 0.1234, 0.8778, 0.0467], ["Si", 0.3882, 0.6293, 0.0428], ["Ge", 0.6217, 0.3696, 0.0417], ["Si", 0.8786, 0.1276, 0.0414], ["Ge", 0.6247, 0.874, 0.0385], ["Si", 0.8794, 0.6256, 0.0482], ["Si", 0.9848, 0.2764, 0.0028], ["Ge", 0.2703, 0.9982, 0.008], ["Si", 0.9888, 0.76, 0.0071], ["Ge", 0.2894, 0.472, 0.0034], ["Si", 0.491, 0.2559, 0.9964], ["Ge", 0.783, 0.9752, 0.9947], ["Si", 0.4712, 0.7793, 0.9963], ["Ge", 0.7767, 0.4843, 0.0026], ["O", 0.2395, 0.0593, 0.9581], ["O", 0.8922, 0.3791, 0.9854], ["O", 0.6429, 0.6323, 0.5982], ["O", 0.1861, 0.2073, 0.8964], ["O", 0.5515, 0.2609, 0.5293], ["O", 0.8852, 0.8171, 0.6206], ["O", 0.7899, 0.0088, 0.7667], ["Si", 0.1319, 0.9302, 0.5208], ["Ta", 0.4768, 0.8343, 0.8067], ["O", 0.1135, 0.0063, 0.7696], ["Ta", 0.4391, 0.5338, 0.8341], ["O", 0.7113, 0.1973, 0.8116], ["Si", 0.6496, 0.9862, 0.5806], ["O", 0.0785, 0.8019, 0.6603], ["O", 0.2424, 0.2782, 0.8124], ["O", 0.8502, 0.3649, 0.439], ["Si", 0.1977, 0.7136, 0.8331], ["O", 0.0382, 0.443, 0.4743], ["O", 0.7834, 0.0018, 0.9398], ["O", 0.2003, 0.6904, 0.8834], ["Ta", 0.2911, 0.345, 0.7584], ["Si", 0.189, 0.7794, 0.6926], ["Ta", 0.3314, 0.7157, 0.5096], ["Ta", 0.5484, 0.0402, 0.6664], ["O", 0.1071, 0.5415, 0.6906], ["O", 0.6432, 0.9209, 0.6935], ["O", 0.8892, 0.8694, 0.7047], ["O", 0.4914, 0.7455, 0.5342], ["O", 0.0828, 0.4518, 0.8988], ["O", 0.239, 0.9146, 0.7002], ["O", 0.1269, 0.4187, 0.7587], ["O", 0.596, 0.2031, 0.663], ["O", 0.6919, 0.745, 0.9002], ["O", 0.2161, 0.7181, 0.4638], ["Si", 0.6124, 0.7962, 0.7194], ["O", 0.9857, 0.2285, 0.5139], ["Si", 0.0458, 0.933, 0.8072], ["O", 0.4993, 0.6077, 0.8847], ["Si", 0.7116, 0.2852, 0.6789], ["O", 0.8949, 0.5921, 0.7546], ["O", 0.1163, 0.054, 0.5487], ["O", 0.6914, 0.7182, 0.478], ["O", 0.9462, 0.8405, 0.7851], ["O", 0.8039, 0.4353, 0.8827], ["O", 0.8709, 0.8629, 0.4492], ["Ta", 0.2582, 0.52, 0.6632], ["Ta", 0.6015, 0.5628, 0.6473], ["O", 0.982, 0.0176, 0.8408], ["Si", 0.2621, 0.4646, 0.5596], ["O", 0.6246, 0.6859, 0.6868], ["O", 0.4187, 0.6013, 0.4752], ["O", 0.8878, 0.0016, 0.5424], ["O", 0.5267, 0.9826, 0.6106], ["Ta", 0.1194, 0.6008, 0.9238], ["O", 0.5651, 0.1767, 0.9657], ["Si", 0.9822, 0.1182, 0.5472], ["O", 0.1674, 0.3753, 0.5372], ["O", 0.8891, 0.8508, 0.9875], ["O", 0.3627, 0.4888, 0.7819], ["O", 0.4427, 0.5257, 0.6448], ["O", 0.7491, 0.5574, 0.9539], ["O", 0.7529, 0.9867, 0.8514], ["O", 0.5162, 0.401, 0.47], ["O", 0.4947, 0.84, 0.8667], ["Ta", 0.173, 0.3407, 0.8613], ["O", 0.6257, 0.4952, 0.7509], ["Ta", 0.6185, 0.3363, 0.7748], ["O", 0.4909, 0.8029, 0.7449], ["O", 0.0476, 0.8238, 0.5431], ["O", 0.5707, 0.6692, 0.8062], ["Ta", 0.8429, 0.3199, 0.8446], ["O", 0.7112, 0.274, 0.7282], ["Si", 0.5193, 0.4016, 0.52], ["O", 0.3504, 0.9487, 0.7898], ["Ta", 0.8746, 0.0335, 0.8918], ["Ta", 0.8863, 0.8317, 0.5625], ["Si", 0.7081, 0.0438, 0.8081], ["O", 0.9404, 0.1819, 0.5904], ["O", 0.9629, 0.0225, 0.6496], ["O", 0.5028, 0.0664, 0.4732], ["O", 0.5069, 0.7486, 0.9489], ["O", 0.9507, 0.6605, 0.9058], ["O", 0.8321, 0.684, 0.5427], ["Ta", 0.0658, 0.5753, 0.7516], ["Ta", 0.7959, 0.6079, 0.9], ["O", 0.2275, 0.462, 0.6089], ["O", 0.2894, 0.6911, 0.6716], ["O", 0.0301, 0.028, 0.9197], ["O", 0.1459, 0.8483, 0.8291], ["O", 0.6191, 0.5085, 0.5306], ["O", 0.6945, 0.4216, 0.6601], ["Si", 0.0913, 0.3229, 0.498], ["O", 0.3743, 0.8753, 0.4417], ["O", 0.06, 0.2224, 0.9639], ["O", 0.2682, 0.877, 0.5232], ["O", 0.7925, 0.6274, 0.8372], ["O", 0.316, 0.4079, 0.4356], ["O", 0.7445, 0.0468, 0.615], ["O", 0.0724, 0.9664, 0.4757], ["O", 0.0675, 0.683, 0.9738], ["O", 0.1152, 0.6143, 0.8085], ["Si", 0.5977, 0.147, 0.501], ["O", 0.3637, 0.8761, 0.992], ["O", 0.4007, 0.4275, 0.5488], ["O", 0.706, 0.1916, 0.4706], ["O", 0.1432, 0.7279, 0.7372], ["O", 0.2522, 0.1845, 0.735], ["O", 0.4668, 0.2788, 0.7614], ["O", 0.0077, 0.3249, 0.8356], ["Si", 0.5437, 0.7405, 0.9005], ["O", 0.5812, 0.9741, 0.7998], ["Ta", 0.6502, 0.6761, 0.535], ["Si", 0.8706, 0.1194, 0.6285], ["Si", 0.8446, 0.8789, 0.7521], ["O", 0.8337, 0.2241, 0.6609], ["O", 0.3082, 0.4537, 0.8631], ["O", 0.1786, 0.2411, 0.4678], ["Si", 0.1302, 0.1249, 0.9349], ["O", 0.388, 0.3572, 0.9829], ["O", 0.424, 0.0445, 0.7017], ["O", 0.557, 0.4129, 0.8279], ["O", 0.2524, 0.6085, 0.5454], ["O", 0.698, 0.8531, 0.5658], ["O", 0.2473, 0.5367, 0.9548], ["O", 0.73, 0.7754, 0.7532], ["O", 0.6387, 0.0587, 0.5384], ["Si", 0.9555, 0.8789, 0.6601], ["Ta", 0.7361, 0.5954, 0.7851], ["O", 0.3094, 0.4039, 0.7005], ["Ta", 0.2698, 0.0203, 0.7445], ["O", 0.3411, 0.7064, 0.8191], ["O", 0.845, 0.1963, 0.8872], ["O", 0.7831, 0.4183, 0.7989]]}, "structure_after_r2scan": {"lattice_angstrom": [[10.99, 0.0, 0.0], [0.0, 10.99, 0.0], [0.0, 0.0, 32.141]], "sites_fractional": [["Si", 0.9825, 0.9559, 0.4324], ["Si", 0.2482, 0.2838, 0.4218], ["Si", 0.9652, 0.4554, 0.428], ["Si", 0.2736, 0.7776, 0.418], ["Si", 0.4661, 0.9938, 0.4282], ["Si", 0.7542, 0.2593, 0.4255], ["Si", 0.4462, 0.4894, 0.4342], ["Si", 0.7617, 0.7687, 0.4322], ["Ge", 0.1045, 0.3733, 0.3787], ["Si", 0.3664, 0.1349, 0.3857], ["Ge", 0.1151, 0.8722, 0.3823], ["Si", 0.3804, 0.6291, 0.3818], ["Ge", 0.6058, 0.3782, 0.3882], ["Si", 0.8796, 0.1175, 0.3908], ["Ge", 0.62, 0.8798, 0.3896], ["Si", 0.8713, 0.6227, 0.3915], ["Si", 0.9895, 0.2367, 0.3404], ["Ge", 0.2475, 0.0042, 0.3416], ["Si", 0.9926, 0.7397, 0.3424], ["Ge", 0.248, 0.5032, 0.3407], ["Si", 0.4979, 0.2487, 0.3418], ["Ge", 0.7518, 0.0007, 0.3439], ["Si", 0.5043, 0.7525, 0.3416], ["Ge", 0.7462, 0.498, 0.3443], ["Si", 0.1236, 0.1264, 0.2992], ["Si", 0.3764, 0.3736, 0.2992], ["Si", 0.1236, 0.6264, 0.2992], ["Si", 0.3764, 0.8736, 0.2992], ["Si", 0.6236, 0.1264, 0.2992], ["Si", 0.8764, 0.3736, 0.2992], ["Si", 0.6236, 0.6264, 0.2992], ["Si", 0.8764, 0.8736, 0.2992], ["Si", 0.9986, 0.0014, 0.2574], ["Si", 0.2514, 0.2486, 0.2574], ["Si", 0.9986, 0.5014, 0.2574], ["Si", 0.2514, 0.7486, 0.2574], ["Si", 0.4986, 0.0014, 0.2574], ["Si", 0.7514, 0.2486, 0.2574], ["Si", 0.4986, 0.5014, 0.2574], ["Si", 0.7514, 0.7486, 0.2574], ["Ge", 0.1236, 0.3736, 0.2147], ["Si", 0.3764, 0.1264, 0.2147], ["Ge", 0.1236, 0.8736, 0.2147], ["Si", 0.3764, 0.6264, 0.2147], ["Ge", 0.6236, 0.3736, 0.2147], ["Si", 0.8764, 0.1264, 0.2147], ["Ge", 0.6236, 0.8736, 0.2147], ["Si", 0.8764, 0.6264, 0.2147], ["Si", 0.9986, 0.2486, 0.171], ["Ge", 0.2514, 0.0014, 0.171], ["Si", 0.9986, 0.7486, 0.171], ["Ge", 0.2514, 0.5014, 0.171], ["Si", 0.4986, 0.2486, 0.171], ["Ge", 0.7514, 0.0014, 0.171], ["Si", 0.4986, 0.7486, 0.171], ["Ge", 0.7514, 0.5014, 0.171], ["Si", 0.1236, 0.1264, 0.1282], ["Si", 0.3764, 0.3736, 0.1282], ["Si", 0.1236, 0.6264, 0.1282], ["Si", 0.3764, 0.8736, 0.1282], ["Si", 0.6236, 0.1264, 0.1282], ["Si", 0.8764, 0.3736, 0.1282], ["Si", 0.6236, 0.6264, 0.1282], ["Si", 0.8764, 0.8736, 0.1282], ["Si", 0.9981, 0.004, 0.0866], ["Si", 0.2523, 0.2464, 0.0878], ["Si", 0.0045, 0.4994, 0.0877], ["Si", 0.254, 0.7457, 0.0856], ["Si", 0.5051, 0.9984, 0.0858], ["Si", 0.7507, 0.2475, 0.0848], ["Si", 0.5057, 0.5012, 0.0857], ["Si", 0.7481, 0.7498, 0.0852], ["Ge", 0.1302, 0.3731, 0.0448], ["Si", 0.3878, 0.1343, 0.047], ["Ge", 0.1248, 0.8773, 0.0461], ["Si", 0.3889, 0.6286, 0.0416], ["Ge", 0.6224, 0.3699, 0.0412], ["Si", 0.8796, 0.1276, 0.0408], ["Ge", 0.6246, 0.8731, 0.0376], ["Si", 0.883, 0.627, 0.047], ["Si", 0.9853, 0.2768, 0.0024], ["Ge", 0.2715, 0.996, 0.0076], ["Si", 0.9905, 0.7629, 0.0059], ["Ge", 0.2928, 0.4677, 0.0038], ["Si", 0.4922, 0.2526, 0.9974], ["Ge", 0.7828, 0.9751, 0.9952], ["Si", 0.4708, 0.7797, 0.9953], ["Ge", 0.7787, 0.4844, 0.0038], ["O", 0.2352, 0.0592, 0.9579], ["O", 0.8925, 0.3798, 0.9848], ["O", 0.6472, 0.6282, 0.595], ["O", 0.1822, 0.1996, 0.8941], ["O", 0.5568, 0.2594, 0.5287], ["O", 0.8826, 0.812, 0.6176], ["O", 0.7958, 0.0061, 0.7647], ["Si", 0.1346, 0.9265, 0.5184], ["Ta", 0.4829, 0.8265, 0.804], ["O", 0.1169, 0.0084, 0.7705], ["Ta", 0.4401, 0.526, 0.8341], ["O", 0.7122, 0.1921, 0.8087], ["Si", 0.6495, 0.9814, 0.577], ["O", 0.0767, 0.7938, 0.6567], ["O", 0.2419, 0.2801, 0.8101], ["O", 0.8483, 0.3686, 0.4387], ["Si", 0.2023, 0.7082, 0.8316], ["O", 0.0397, 0.4419, 0.4728], ["O", 0.7757, 0.9981, 0.939], ["O", 0.2032, 0.6844, 0.8816], ["Ta", 0.2945, 0.3437, 0.7566], ["Si", 0.1865, 0.7783, 0.6897], ["Ta", 0.3345, 0.7104, 0.5055], ["Ta", 0.5484, 0.0319, 0.663], ["O", 0.1123, 0.5423, 0.6884], ["O", 0.6466, 0.9179, 0.6913], ["O", 0.8945, 0.8687, 0.7021], ["O", 0.4934, 0.7456, 0.532], ["O", 0.0879, 0.4496, 0.896], ["O", 0.2245, 0.918, 0.6973], ["O", 0.1296, 0.4157, 0.7548], ["O", 0.5966, 0.1949, 0.6621], ["O", 0.6961, 0.7423, 0.8983], ["O", 0.2193, 0.7156, 0.4609], ["Si", 0.6198, 0.7914, 0.7167], ["O", 0.9885, 0.2243, 0.5105], ["Si", 0.0492, 0.9289, 0.8068], ["O", 0.5048, 0.6059, 0.8827], ["Si", 0.7123, 0.2797, 0.6757], ["O", 0.8983, 0.5882, 0.7521], ["O", 0.1169, 0.0494, 0.5469], ["O", 0.6905, 0.718, 0.4748], ["O", 0.9524, 0.8377, 0.7824], ["O", 0.8041, 0.4302, 0.8812], ["O", 0.8694, 0.8656, 0.4478], ["Ta", 0.2643, 0.5218, 0.6608], ["Ta", 0.6071, 0.5607, 0.644], ["O", 0.9825, 0.0064, 0.8414], ["Si", 0.2626, 0.4625, 0.5572], ["O", 0.6369, 0.6822, 0.6839], ["O", 0.4252, 0.599, 0.4724], ["O", 0.8876, 0.998, 0.5395], ["O", 0.5273, 0.9754, 0.6072], ["Ta", 0.1224, 0.5997, 0.9236], ["O", 0.5664, 0.1735, 0.9665], ["Si", 0.9832, 0.1138, 0.5437], ["O", 0.166, 0.3724, 0.5362], ["O", 0.8901, 0.8525, 0.9856], ["O", 0.365, 0.4859, 0.7808], ["O", 0.446, 0.5315, 0.6433], ["O", 0.7488, 0.5535, 0.9533], ["O", 0.7529, 0.9821, 0.8491], ["O", 0.5094, 0.3934, 0.469], ["O", 0.4998, 0.8359, 0.8639], ["Ta", 0.1708, 0.3349, 0.8606], ["O", 0.6292, 0.4933, 0.7499], ["Ta", 0.6232, 0.3334, 0.7724], ["O", 0.4974, 0.7926, 0.7419], ["O", 0.049, 0.8205, 0.5409], ["O", 0.5788, 0.6685, 0.804], ["Ta", 0.8418, 0.3135, 0.8437], ["O", 0.7152, 0.2752, 0.7254], ["Si", 0.5184, 0.398, 0.5183], ["O", 0.3543, 0.9379, 0.7848], ["Ta", 0.869, 0.0264, 0.892], ["Ta", 0.8872, 0.827, 0.559], ["Si", 0.7107, 0.0389, 0.8056], ["O", 0.9393, 0.1787, 0.5867], ["O", 0.9646, 0.0173, 0.6453], ["O", 0.5021, 0.0688, 0.4713], ["O", 0.5091, 0.7496, 0.9472], ["O", 0.9514, 0.6506, 0.905], ["O", 0.8325, 0.6807, 0.5387], ["Ta", 0.0693, 0.5731, 0.7488], ["Ta", 0.7958, 0.6015, 0.9001], ["O", 0.2308, 0.463, 0.607], ["O", 0.2916, 0.6943, 0.6694], ["O", 0.0229, 0.0301, 0.9202], ["O", 0.1524, 0.843, 0.8264], ["O", 0.618, 0.506, 0.5278], ["O", 0.693, 0.4146, 0.6562], ["Si", 0.0933, 0.3213, 0.4957], ["O", 0.3729, 0.8786, 0.4395], ["O", 0.059, 0.2282, 0.9619], ["O", 0.2702, 0.8733, 0.5208], ["O", 0.7976, 0.6234, 0.8356], ["O", 0.3189, 0.4103, 0.4315], ["O", 0.744, 0.0427, 0.6119], ["O", 0.0726, 0.9644, 0.4739], ["O", 0.0724, 0.6933, 0.9708], ["O", 0.1216, 0.6099, 0.8058], ["Si", 0.599, 0.1472, 0.4988], ["O", 0.3616, 0.8741, 0.9886], ["O", 0.401, 0.4216, 0.5482], ["O", 0.7079, 0.191, 0.4688], ["O", 0.1456, 0.7267, 0.7348], ["O", 0.2608, 0.1812, 0.7335], ["O", 0.4708, 0.2786, 0.7587], ["O", 0.0064, 0.3184, 0.8343], ["Si", 0.548, 0.7396, 0.8993], ["O", 0.5851, 0.9677, 0.7958], ["Ta", 0.6498, 0.674, 0.531], ["Si", 0.871, 0.1146, 0.6248], ["Si", 0.8507, 0.8769, 0.7496], ["O", 0.8344, 0.2179, 0.6578], ["O", 0.3134, 0.445, 0.8623], ["O", 0.1849, 0.243, 0.4663], ["Si", 0.1262, 0.1247, 0.935], ["O", 0.3892, 0.3537, 0.9821], ["O", 0.4199, 0.0307, 0.6965], ["O", 0.5584, 0.4072, 0.8262], ["O", 0.2534, 0.6041, 0.5418], ["O", 0.6986, 0.8491, 0.5622], ["O", 0.245, 0.5301, 0.9545], ["O", 0.737, 0.7731, 0.7506], ["O", 0.64, 0.0556, 0.5354], ["Si", 0.9551, 0.8739, 0.6563], ["Ta", 0.7428, 0.5922, 0.7837], ["O", 0.3136, 0.406, 0.6988], ["Ta", 0.269, 0.016, 0.7422], ["O", 0.3464, 0.6993, 0.818], ["O", 0.8401, 0.1898, 0.8854], ["O", 0.7844, 0.4147, 0.7977]]}, "definitions": "The barrier for holes is the channel's valence edge less the insulator's, and that for electrons is the insulator's conduction edge less the channel's. By our own rule, the glass's valence edge passes over one filled level for every 20 anions, which in oxides usually puts it 0.2 to 0.7 eV under the highest, and with nitrogen can put it further. Its conduction edge passes over up to as many empty levels that are spread over fewer than ten atoms.", "run_times": ["r²SCAN and HSE06 on the channel's crystal in our DFT code (8 atoms): 120 s on 16 vCPUs (Intel Xeon).", "melt, quench and vibrations of the glass with PET-MAD, 6 runs (104 atoms): 1,718 to 2,191 s each on 4 vCPUs (AMD EPYC).", "r²SCAN relaxation of the glass in our DFT code, 6 runs (104 atoms): 182 to 539 s each on 16 vCPUs (AMD EPYC, Intel Xeon).", "levels of the glass in our DFT code, once with HSE06 and twice with dielectric-dependent PBE0, 6 runs (104 atoms): 229 to 577 s each on 16 vCPUs (AMD EPYC, Intel Xeon).", "melt and quench of the insulator on the channel with PET-MAD, 10 runs (221 atoms): 585 to 1,958 s each on 16 vCPUs (AMD EPYC, Intel Xeon).", "r²SCAN relaxation of the stack in our DFT code, 10 runs (221 atoms): 124 to 564 s each on 16 vCPUs (AMD EPYC, Intel Xeon)."]}